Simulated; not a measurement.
{"formula": "Fe6CoIr5", "space_group": "Immm", "property": "magnetic ground state among collinear orders", "method": {"name": "r²SCAN", "program": "dft", "known_error": "On metals of V to Ni other than oxides and halides in our tests, it told rightly whether a magnet has a net moment or is an antiferromagnet in 82 of 96, made strong magnets' net moments 14% too large on average, and gave moments to 13 of 22 that have no magnetic order. Its competing phases and elements may have used any of our builds. Put on one zero, their energies agreed within 0.13 meV per atom in nine of ten, but about one magnetic run in fifty ended in another state."}, "notes": ["The moments are spins alone, and a site's is that within a sphere whose radius is about 0.4 of its atom's shortest bond.", "A label such as Fe1 counts that element's sites, in the structure's order.", "The values with spin–orbit coupling rest on a further run, with no atom moved and the spins started along c. All the others leave it out.", "Moments that are too large can reverse the polarisation's sign, as they do in iron.", "r²SCAN puts the magnetic metals Cr, Fe and Co too low in energy beside many of their compounds, so one that has been made can seem unstable, most of all where that element is among its competing phases.", "In our tests r²SCAN made most magnetic metals' net moments too large, a few by over half. A weak moment can be several times too large, and even a large one may not be real.", "The magnetic orders were compared without spin–orbit coupling, which is strong on Ir, and can change which is lowest."], "caution": "Some of these results are doubtful; see the notes after them.", "structure": {"cell": {"a": 4.226, "b": 5.966, "c": 12.659}, "sites": [["Fe", "4g", 0, 0.2415, 0], ["Fe", "8l", 0, 0.2546, 0.3363], ["Co", "2b", 0, 0.5, 0.5], ["Ir", "2c", 0.5, 0.5, 0], ["Ir", "4i", 0, 0, 0.1673], ["Ir", "4j", 0.5, 0, 0.3346]], "relaxed_in": "r²SCAN", "starting_structure": "a calculated one from the Alexandria database"}, "values": {"magnetic_order": "ferromagnetic", "kind_of_order_is_decided_in_this_method": true, "net_moment_μB_per_formula_unit": 26.63, "magnetisation_T": 1.94, "site_moments_μB": {"Fe1": 3.35, "Fe2": 3.34, "Co": 2.1, "Ir1": 0.99, "Ir2": 1.0, "Ir3": 0.98}, "spin_polarisation_at_fermi_level_percent": -78, "with_spin_orbit": {"sizes_of_spin_moments_μB": {"Fe": 3.32, "Co": 2.1, "Ir": 0.96}, "net_spin_moment_μB_per_formula_unit": 26.3}, "without_it_on_the_same_k_points": {"sizes_of_spin_moments_μB": {"Fe": 3.33, "Co": 2.09, "Ir": 0.98}, "net_spin_moment_μB_per_formula_unit": 26.44}, "list_of_orders": [{"order": "parallel spins", "energy_meV_per_magnetic_atom": 0}, {"order": "spins opposed in half of the Co–Fe2 pairs at 2.54 Å, half of the Co–Fe1 pairs at 2.56 Å and all of the Fe2–Fe2 pairs at 3.04 Å (1.6 μB on Co)", "energy_meV_per_magnetic_atom": 15.0}, {"order": "spins opposed in half of the Co–Fe2 pairs at 2.54 Å, none of the Co–Fe1 pairs at 2.56 Å and all of the Fe2–Fe2 pairs at 3.04 Å", "energy_meV_per_magnetic_atom": 31}, {"order": "spins opposed in all of the Co–Fe2 pairs at 2.54 Å, half of the Co–Fe1 pairs at 2.56 Å and 2/3 of the Fe2–Fe2 pairs at 3.04 Å (1.5 μB on Co)", "energy_meV_per_magnetic_atom": 178}, {"order": "Co opposed to Fe (spins opposed in all of the Co–Fe2 pairs at 2.54 Å, all of the Co–Fe1 pairs at 2.56 Å and none of the Fe2–Fe2 pairs at 3.04 Å) (1.4 μB on Co)", "energy_meV_per_magnetic_atom": 189}]}, "ground_state": {"method": "r²SCAN", "program": "dft", "energy_above_hull_meV_per_atom": 48}, "notes_on_the_results": {"notes": ["By their coarse meshes of k-points, the list's energies can be several meV off.", "The polarisation is averaged over about 0.1 eV, and is negative since it favours the minority spin.", "The crystal's relaxation moved far from the starting structure.", "This is the lowest state found from 27 collinear starts. The list's distances and energies, per Fe or Co atom, are from rougher runs with fewer k-points, on the structure relaxed from parallel spins. With the two compared states relaxed and with the full k-points, the best other state lies 9.4 meV per Fe or Co atom higher. The list leaves out further states, from +50 up.", "By our own fit to the orders' energies, the couplings compete. So a non-collinear order, which this search leaves out, is likely to be lower."]}}